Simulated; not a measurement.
{"formula": "AgGaGeSe4", "space_group": "I-4", "property": "piezoelectric response", "method": {"name": "r²SCAN+rVV10, from the Berry phases and stresses of strained cells, the Born charges and the vibrations at Γ, at 0 K, with the response to a field in r²SCAN", "program": "dft", "known_error": "In our tests of r²SCAN on three crystals like wurtzite, d₃₃ was 2 to 20% from the measured one, and a soft crystal's coefficients, or those whose electrons' and atoms' parts largely cancel, can be much further off."}, "notes": ["The coefficients are the independent ones of one domain, in Voigt's notation, with x along a and y in the plane of a and b. e is for a held strain, and d for a free crystal. Both change sign in the inverted crystal.", "The remaining notes are on the crystal's structure and ground state.", "r²SCAN+rVV10 puts Cu's and Ag's filled d levels too high, so such a compound's gap is typically 0.6 to 1.1 eV too narrow, and can close."], "caution": "Some of these results are doubtful; see the notes after them.", "values": {"largest_longitudinal_e_C_per_m2": 0.17, "largest_longitudinal_d_pC_per_N": 3.5, "largest_shear_d_pC_per_N": 7.9, "size_of_hydrostatic_d_pC_per_N": 0.0, "largest_longitudinal_g_mV_m_per_N": 40.0, "largest_thickness_coupling_k2_percent": 0.5, "largest_shear_thickness_coupling_k2_percent": 1.1, "largest_clamped_film_e31f_C_per_m2": 0.2, "largest_harvesting_figure_GPa": 0.47, "e_C_per_m2": {"e14": -0.14, "e15": -0.08, "e31": 0.06, "e36": -0.14}, "d_pC_per_N": {"d14": -5.5, "d15": -3.0, "d31": 1.7, "d36": -7.2}, "elastic_constants_GPa": {"C11": 55.0, "C12": 20.1, "C13": 34.5, "C33": 51.3, "C44": 25.7, "C66": 19.3, "C16": -0.5}}, "structure": {"cell": {"a": 5.887, "c": 10.25}, "sites": [["Ag", "2a", 0, 0, 0], ["Ga", "2b", 0, 0, 0.5], ["Ge", "2c", 0, 0.5, 0.25], ["Se", "8g", 0.2343, 0.2349, 0.3615]], "relaxed_in": "r²SCAN+rVV10", "starting_structure": "a calculated one from the Alexandria database"}, "ground_state": {"method": "r²SCAN+rVV10", "program": "dft", "energy_above_hull_meV_per_atom": 8, "magnetic_order": "none"}, "notes_on_the_results": {"notes": ["The longitudinal e is largest in size along (x, y, z) = (0.63, 0.51, 0.58), at −0.17 C/m². Of that, +0.53 comes from the electrons with the atoms held, and −0.70 from the atoms' shifts.", "A plate's most nearly longitudinal thickness vibration has a coupling k² of up to 0.5%, with the plate's normal along (x, y, z) = (0.67, 0.52, 0.53). Along it, the static permittivity with the cell held is 9.9, and the stiffness against stretching is 68 GPa. A shear thickness vibration's k² is up to 1.1%, with the normal along (x, y, z) = (0.86, 0.52, 0.00). Its motion is along (x, y, z) = (0.00, 0.00, 1.00), with an e of 0.16 C/m² in size and a stiffness at zero field of 25.7 GPa. The static permittivity along that normal is 9.8.", "In a film that its substrate holds in the plane, the transverse coefficient e₃₁,f, which is the charge on its faces for a stretch in the plane, is up to 0.20 C/m² in size, with the film's normal along (x, y, z) = (0.59, 0.59, 0.56). With that normal, e₃₁,f is +0.20 C/m² for a stretch along (x, y, z) = (0.78, −0.21, −0.59), against +0.06 for one across that. Of the +0.20, −0.41 comes from the electrons with the atoms held, and +0.61 from the atoms' shifts. The harvesting figure e₃₁,f²/ε is up to 0.47 GPa, with the normal along (x, y, z) = (0.59, 0.59, 0.56), where the film's relative permittivity is 9.9.", "In size, the largest longitudinal d is 3.5 pC/N, along (x, y, z) = (0.62, 0.54, 0.58). The largest voltage coefficient g of a plate with electrodes on its faces, which is d over the free crystal's permittivity, both along its normal, is 40.0 mV m/N, along (x, y, z) = (0.62, 0.54, 0.57). The largest shear coefficient of any cut is 7.9 pC/N in size, with the field along c, and the shear in the plane normal to the field. The crystal isn't polar, so an equal pressure on all sides gives no polarisation.", "The electrons' and the atoms' parts largely cancel, so e and the figures that follow from it are rough.", "The remaining notes are on the crystal's structure and ground state.", "The crystal lies 8 meV per atom above another structure of this formula, one from our own calculations in space group I-4 too but with its atoms arranged differently."]}, "run_times": {"this_property": ["r²SCAN+rVV10 finite-difference Γ-point phonons with their ground state (7 atoms, 5×5×5 k-mesh): 54 s on 16 vCPUs (Intel Xeon).", "r²SCAN DFPT permittivity and Born charges with their ground state (7 atoms, 5×5×5 k-mesh, further k-points of its own for the field's response): 17 s on 16 vCPUs (AMD EPYC).", "r²SCAN+rVV10 single point with Berry-phase polarisation, 3 runs (7 atoms, 6×6×6 k-mesh): 13 to 25 s each on 4 vCPUs (AMD EPYC), summing to 61 s.", "r²SCAN+rVV10 single point with Berry-phase polarisation, 2 runs (7 atoms, 6×6×6 k-mesh): 10 to 13 s each on 16 vCPUs.", "Together these used 29 vCPU-minutes."]}}